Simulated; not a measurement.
{"formula": "RbCaF3", "space_group": "Pm-3m", "property": "the elastic constants, and the bulk, shear and Young's moduli", "method": {"name": "small strains, starting from the crystal as relaxed in r²SCAN+D3", "program": "our DFT code", "run_in": "r²SCAN+D3", "as_run": ["Our DFT code strained the relaxed crystal, in r²SCAN+D3."], "in_general": "The cell is strained slightly along each independent direction, its atoms are relaxed, and the elastic constants are read from the stresses, in the ground state's own method and magnetic order. The moduli are Hill's means for a dense polycrystal at 0 K. They say how a perfect crystal gives at first, and nothing of when it yields or breaks. Our DFT code, VASP or ABINIT gives the forces and stresses, and our own scripts fit the constants to them. Outside our DFT code they also relax the atoms, and they correct VASP's stress for its cutoff."}, "notes": ["Our DFT code strained the relaxed crystal, in r²SCAN+D3."], "values": {"bulk_modulus_in_GPa": 57, "shear_modulus_in_GPa": 31, "Young's_modulus_in_GPa": 78}, "structure": {"cell": {"a": 4.432}, "sites": [["Rb", "1a", 0, 0, 0], ["Ca", "1b", 0.5, 0.5, 0.5], ["F", "3c", 0, 0.5, 0.5]], "relaxed_in": "r²SCAN+D3", "starting_structure": "a measured one from the Crystallography Open Database"}, "notes_on_the_results": {"notes": ["Elastic constants in GPa (atoms relaxed under strains of about 1%): C₁₁ = 126, C₁₂ = 22.1, C₄₄ = 21.0.", "A polycrystal, by Hill's mean: bulk modulus 56.8 GPa, shear modulus 30.5 GPa, Young's modulus 77.6 GPa, Poisson's ratio 0.27."]}, "run_times": {"this_calculation": ["Our DFT code, r²SCAN+D3 relaxation in a fixed cell for the elastic constants, 2 runs (5 atoms, 256 k-points, 1 step): 7 to 8 s each on 4 vCPUs (Intel Xeon)."]}}